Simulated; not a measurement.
{"material": "amorphous Ge₃₈In₉Se₅₃", "nominal_atomic_percent": {"Ge": 38.0, "In": 9.0, "Se": 53.0}, "how_its_cells_were_made": "A learned potential (a NEP) cooled 6 melts of about 99 atoms (starting temperature 1200 K) at 0.7 to 2.1 K/ps, under 0.3 GPa, and another, PET-MAD, annealed them. VASP, in r²SCAN+rVV10 without spin, then relaxed each glass's atoms and volume at 0 K. The melts were cooled under a load, which was chosen to bring six trial glasses near their measured densities. So fast a quench leaves more disorder than a real glass has, and the composition may really crystallise or unmix.", "cell": "Number 6 of 6. One cell's values scatter about the glass's.", "atoms_in_the_cell": {"Ge": 38, "In": 10, "Se": 53}, "structure": {"method": "A learned potential's quench, last relaxed in r²SCAN+rVV10 by our DFT code.", "cubic_cell_side_angstrom": 13.884, "positions_angstrom": {"Ge": [[12.22, 4.07, 5.29], [9.69, 3.14, 11.24], [10.31, 0.22, 7.69], [0.12, 6.81, 9.56], [11.04, 7.25, 6.0], [10.72, 8.46, 8.22], [7.68, 6.85, 5.68], [4.72, 10.17, 9.15], [7.12, 12.71, 2.44], [2.19, 6.87, 12.48], [9.9, 3.38, 7.7], [11.05, 8.95, 2.55], [0.19, 1.47, 7.56], [3.92, 12.47, 4.03], [11.94, 10.64, 8.6], [13.63, 9.45, 12.22], [11.99, 1.62, 6.09], [6.32, 6.09, 3.52], [2.73, 12.03, 11.58], [3.64, 8.28, 10.85], [2.7, 10.63, 5.15], [3.56, 3.7, 11.71], [11.46, 0.42, 10.07], [13.68, 9.56, 5.12], [4.05, 5.38, 6.46], [4.54, 0.94, 3.3], [0.39, 11.85, 12.57], [7.62, 8.78, 0.74], [2.27, 1.63, 10.74], [9.32, 5.25, 1.18], [3.08, 3.18, 7.55], [11.16, 8.81, 12.0], [12.82, 13.86, 12.2], [11.41, 4.85, 2.85], [7.77, 1.7, 5.42], [9.07, 1.09, 0.08], [4.34, 9.45, 6.72], [10.5, 12.32, 1.77]], "In": [[2.86, 10.26, 1.01], [4.47, 13.65, 7.86], [6.14, 5.33, 10.0], [7.81, 10.56, 7.54], [0.45, 2.46, 3.38], [1.31, 6.04, 2.63], [10.41, 2.06, 2.81], [8.08, 10.1, 11.45], [2.22, 0.63, 0.25], [5.94, 5.69, 13.7]], "Se": [[12.39, 7.07, 2.18], [2.85, 11.85, 9.14], [4.0, 0.04, 12.33], [3.49, 5.29, 9.88], [6.44, 11.99, 9.27], [12.81, 0.48, 4.08], [0.75, 4.33, 5.16], [8.9, 0.09, 4.09], [6.31, 5.28, 7.2], [11.55, 7.12, 10.08], [5.96, 7.48, 11.57], [8.78, 4.76, 9.7], [8.72, 0.98, 11.48], [4.16, 10.29, 12.46], [5.59, 12.51, 5.8], [1.1, 8.39, 0.22], [4.77, 2.12, 8.92], [8.54, 6.75, 13.35], [11.67, 5.18, 7.35], [13.74, 13.64, 9.18], [8.42, 12.43, 0.33], [3.19, 5.05, 13.8], [2.3, 1.09, 6.35], [5.53, 7.6, 1.74], [13.29, 3.96, 1.5], [3.1, 7.44, 7.28], [10.42, 3.73, 13.42], [10.94, 11.06, 10.84], [11.46, 10.35, 0.68], [6.47, 9.15, 5.59], [11.55, 10.31, 4.44], [5.97, 0.76, 1.46], [1.01, 3.4, 8.79], [0.45, 1.88, 12.65], [8.76, 8.55, 2.95], [1.06, 12.28, 1.02], [5.49, 2.35, 5.0], [11.54, 0.32, 0.43], [7.97, 0.95, 7.68], [0.85, 9.18, 10.13], [1.6, 9.22, 3.52], [4.05, 5.41, 4.07], [0.78, 11.31, 6.39], [2.84, 2.3, 2.18], [11.83, 2.85, 10.21], [13.5, 7.62, 6.36], [10.12, 11.75, 7.06], [4.95, 10.99, 2.42], [5.98, 3.51, 12.08], [0.22, 5.74, 11.85], [8.38, 8.46, 8.95], [8.94, 3.8, 5.36], [7.13, 4.28, 2.02]]}}, "density": {"method": "The volume that VASP's r²SCAN+rVV10 gave after the learned potential's quench.", "known_error": "It was about 4% under the measured density in 32 chalcogenide glasses and films.", "g_per_cm3": 5.02}, "thermal_conductivity": {"method": "Calculated by the harmonic theory of Allen and Feldman, in r²SCAN+rVV10 without spin, by our plane-wave PAW DFT code. That relaxed the cell's atoms again at its volume, to 0.003 eV/Å, and found its force constants by perturbation theory, at 300 eV and Γ. They were interpolated to 4×4×4 wavevectors. The long-ranged forces of the Born charges are left out in this cell, where the filled and empty levels at that k-point, which may be a defect's, lie within 0.5 eV, and the levels there are smeared by 0.05 eV. A mode's diffusivity sums its couplings to the others by the heat flux, and we gave that sum's delta function a Gaussian's standard deviation of 0.39 meV, which is four spacings of the lower half of the modes. The modes have Bose–Einstein statistics, and the structure is frozen at every temperature. Anharmonicity, the long free paths of sound waves, any electrons' heat and a film's interfaces are left out.", "known_error": "It usually reads low, and it failed its check on changes. For about 35 chalcogenide glasses and films at room temperature, it gave a median of about 0.75 of the measured value, and 0.6 to 1.15 for eight in ten. Most bulk selenides read about 0.7, as did Ge₂Sb₂Te₅, the best-measured film, while one laboratory's films and two Te-rich glasses mostly read high. It followed the changes among bulk Ge–Ga–Se glasses, but among like tellurides it did worse than assuming none. Other temperatures are unchecked, and many such glasses soften or crystallise below 600 K.", "at_300_k_w_per_m_k": 0.208, "along_x_y_and_z_at_300_k_w_per_m_k": [0.213, 0.195, 0.218], "by_temperature_w_per_m_k": {"100 K": 0.185, "150 K": 0.198, "200 K": 0.204, "250 K": 0.207, "300 K": 0.208, "400 K": 0.21, "500 K": 0.211, "600 K": 0.211}}, "notes_on_the_results": {"remarks": ["1 of the 6 melts showed Bragg peaks at first, and ended amorphous only when cooled again, faster."]}, "run_times": ["r²SCAN+rVV10 relaxation, perturbation theory and Allen–Feldman sums in our DFT code (101 atoms): 903 s on 16 vCPUs (AMD EPYC)."]}